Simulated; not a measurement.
{"formula": "NaTlBeF4", "space_group": "P2_1/m", "property": "band gap", "method": {"name": "HSE06, without phonons or spin–orbit coupling, but for the values that name the coupling", "program": "dft", "known_error": "In our tests on ten halides of Tl or Pb, HSE06 without spin–orbit coupling missed the measured gap by 0.3 eV on average, either way."}, "notes": ["HSE06's band edges were sought on its k-mesh, at points where the ground state's bands lie at or near their edges, and where its own levels pointed to a narrower gap. So a place that symmetry doesn't fix is usually taken from those bands, and is only rough.", "The change that spin–orbit coupling makes to the gap is from HSE06 made self-consistent with it.", "In our tests on five halides of Tl or Pb, HSE06's gap with the coupling was 0.4 to 1.0 eV narrower than the measured one.", "Coordinates of k are in the reciprocal axes of the conventional cell."], "structure": {"cell": {"a": 4.958, "b": 5.361, "c": 7.309, "beta": 100.31}, "sites": [["Na", "2e", 0.1893, 0.25, 0.4777], ["Tl", "2e", 0.7889, 0.25, 0.885], ["Be", "2e", 0.6642, 0.25, 0.3147], ["F", "2e", 0.3721, 0.25, 0.2024], ["F", "2e", 0.6499, 0.25, 0.5273], ["F", "4f", 0.168, 0.5166, 0.718]], "relaxed_in": "r²SCAN+rVV10", "starting_structure": "a calculated one from the Alexandria database"}, "values": {"band_gap_eV": 5.91, "gap_type": "indirect", "valence_top_at": "near k = (0, 0.38, 0.5)", "conduction_bottom_at": "near k = (0.5, 0.38, −0.5)", "least_direct_gap_eV": 6.07, "least_direct_gap_at": "near k = (0.5, 0.38, −0.5)", "band_gap_with_spin_orbit_eV": 5.66, "least_direct_gap_with_spin_orbit_eV": 5.81}, "ground_state": {"method": "r²SCAN+rVV10", "program": "dft", "energy_above_hull_meV_per_atom": 14, "band_gap_eV": 5.17, "band_gap_with_spin_orbit_eV": 4.9, "magnetic_order": "none"}, "run_times": {"this_property": ["HSE06 single point with band energies, 2 runs (14 atoms): 12 s (24 k-points, bands at 2 k-points) and 13 s (30 k-points, bands at 9 k-points) on 16 vCPUs (Intel Xeon).", "HSE06+SOC single point with band energies (14 atoms, 24 k-points, bands at 2 k-points): 1.9 min on 16 vCPUs (Intel Xeon).", "Together these used 36 vCPU-minutes."]}}